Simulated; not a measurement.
{"formula": "BaPt2SnBi", "space_group": "P2_1/m", "property": "optical response and colour of a metal", "method": {"name": "r²SCAN+rVV10", "program": "dft", "known_error": "In our tests on 21 metals, its reflectance near 633 nm missed the measured one by 4 percentage points in the median, but by 19 to 28 in copper, TiN and AuAl₂, and in an earlier test by 38 in VN."}, "notes": ["The spectrum is that of independent particles, without local fields or spin–orbit coupling. The free electrons' damping isn't calculated, but taken as 0.1 eV. The transitions between bands are smeared by 0.1 eV, and their lifetimes, which would smooth peaks and dips, are left out.", "A reflectance is a flat surface's at normal incidence, and the colour is that of its mirror reflection in daylight. They and ε are means over polarisations. The film is free-standing and has that mean ε, and the sunlight is AM1.5G. The sphere is far smaller than the wavelength, and a value for a range is a mean over photon energy.", "The lowest plasmon is taken as the first energy at which ε₁ rises through zero with an ε₂ under 2, or under 5 if that zero is sharp. The strongest peak of energy loss can lie far higher. Over 8 eV ε₁ often grazes zero, so the plasmon can be many eV wide, and another zero could have counted. Its energy hasn't been tested against measurement."], "structure": {"cell": {"a": 4.972, "b": 4.817, "c": 10.408, "beta": 92.81}, "sites": [["Ba", "2e", 0.2381, 0.25, 0.2439], ["Pt", "2e", 0.2666, 0.25, 0.6379], ["Pt", "2e", 0.8193, 0.25, 0.0033], ["Sn", "2e", 0.3054, 0.25, 0.8952], ["Bi", "2e", 0.7535, 0.25, 0.5015]], "relaxed_in": "r²SCAN+rVV10", "starting_structure": "a calculated one from the Open Quantum Materials Database"}, "values": {"unscreened_plasma_energy_of_free_electrons_eV": 3.71, "least_unscreened_plasma_energy_over_polarisations_eV": 2.27, "polarisation_of_plasmon_and_onset": "in the direction in which the crystal conducts best", "lowest_plasmon_eV": 11.65, "interband_onset_eV": null, "reflectance_percent": {"450 nm": 40, "550 nm": 54, "633 nm": 57, "650 nm": 57}, "permittivity_at_633_nm": {"ε1": -4.3, "ε2": 15}, "interband_ε2": {"0.5 eV": 43, "0.75 eV": 48, "1 eV": 40, "1.25 eV": 26, "1.5 eV": 22, "2 eV": 15, "3 eV": 9.0, "5 eV": 7.6}, "plasmonic_quality_−ε1/ε2_at_633_nm": 0.28, "colour_CIELAB": {"L*": 78, "a*": -1, "b*": 13, "C*": 13}, "sunlight_absorbed_by_an_opaque_piece_percent": 42, "daylight_through_a_10_nm_film_percent": 34, "width_of_hyperbolic_range_eV": 0.0, "absorption_of_a_small_sphere_in_water_um2_per_um3": {"400 to 700 nm": 23, "700 to 1350 nm": 5.5}, "mean_interband_ε2_from_800_to_2500_nm": 36}, "ground_state": {"method": "r²SCAN+rVV10", "program": "dft", "energy_above_hull_meV_per_atom": 0, "magnetic_order": "none"}, "notes_on_the_results": {"notes": ["The free electrons' plasma energy is 3.71 eV (4.5 along b, 4.0 perpendicular to the bc plane and 2.3 along c). The plasmon is given for light polarised in the direction in which the crystal conducts best. That polarisation's ε₁ first rises through zero at 3.53 eV, but with an ε₂ of 7.3 that is too damped to count as a plasmon. The lowest zero that is sharp, or has little loss, is the plasmon at 11.65 eV.", "For light polarised in the direction in which the crystal conducts best, the ε₂ of the transitions between bands is already over 1 at 0.3 eV, the lowest energy that is looked at, so no onset is given. A clear window, in which it stays under 1 just above the plasmon, is looked for only where the plasmon lies under 5 eV.", "At 633 nm, by axis, ε is −9.3 + 14i at 19° from a, −4.8 + 14i along b and 1.1 + 18i at 22° from c. Depending on the polarisation, the reflectance runs from 51 to 64%, a contrast of 13 points.", "The absorption of a small sphere of it in water has no strong, clear peak between 0.5 and 5 eV, but rises to 57 μm² per μm³ by 5 eV. The sphere's plasmon needs ε₁ near −3.5 and a small ε₂.", "From 0.34 eV to 2.24 eV, ε₁ is negative for one polarisation and positive for another, and that is the widest of several such stretches. But to count as hyperbolic it has to be larger in size than ε₂ in both, and no such range is 0.05 eV wide. Within that stretch it comes nearest at 0.52 eV, where ε is −59 + 58i along b and 25 + 38i at 4° from c."]}, "run_times": {"this_property": ["r²SCAN+rVV10 single point with independent-particle optics (10 atoms, 252 k-points, 126-point k-mesh for the optics, 176 bands, k·p interpolation between the k-points): 48 s on 16 vCPUs (AMD EPYC)."]}}